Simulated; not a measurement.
{"formula": "CrPaS4", "space_group": "C2/c", "property": "Bader charges", "method": {"name": "r²SCAN, with Bader's analysis of the density", "program": "our DFT code", "known_error": "In our tests on over 100 crystals, our DFT code's and VASP's mean charges of an element differed by 0.01 e in the median, and by about 0.3 e at most, in perchlorates, where our DFT code's match a calculation with all the electrons."}, "notes": ["A Bader charge is not an oxidation state: in a salt it's usually smaller, and in an alloy it also counts how the atoms share the space.", "Our own script averages the atoms' charges, and gives any maximum of the density on a bond between two like atoms of a non-metal or metalloid to those atoms.", "The values leave out spin–orbit coupling.", "The remaining notes are on the crystal's structure and ground state.", "Few compounds of Pa have been made, so a missing competing phase is likelier than usual.", "r²SCAN can choose the wrong magnetic order, or give one to a crystal that really has none."], "caution": "The crystal's structure or ground state is in some doubt; see the notes after the results.", "values": {"mean_charges_e": {"Cr": 1.41, "Pa": 2.34, "S": -0.94}, "mean_basin_volumes_Å3": {"Cr": 9.7, "Pa": 19.0, "S": 27.6}}, "structure": {"cell": {"a": 7.357, "b": 14.195, "c": 6.295, "beta": 122.31}, "sites": [["Cr", "4e", 0, 0.0651, 0.25], ["Pa", "4e", 0, 0.3316, 0.25], ["S", "8f", 0.2093, 0.0542, 0.7034], ["S", "8f", 0.236, 0.1854, 0.255]], "relaxed_in": "r²SCAN", "starting_structure": "a calculated one from the Alexandria database"}, "ground_state": {"method": "r²SCAN", "program": "our DFT code", "energy_above_hull_meV_per_atom": 48, "magnetic_order": "ferromagnetic"}, "notes_on_the_results": {"notes": ["The remaining notes are on the crystal's structure and ground state.", "Without a U, the gap in r²SCAN of a compound with moments on an open d shell can be several times too narrow."]}, "run_times": {"this_property": ["Our DFT code, r²SCAN single point with Bader charges (12 atoms, 192 k-points, spin-polarised): 83 s on 16 vCPUs (Intel Xeon)."]}}